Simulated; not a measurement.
{"formula": "LaCuOSe", "space_group": "P4/nmm", "property": "band gap", "method": {"name": "HSE06, without phonons or spin–orbit coupling, but for the values that name the coupling", "program": "dft", "known_error": "In our tests on 80 compounds of Cu or Ag, HSE06 missed the measured gap by 0.35 eV on average, and was usually too narrow."}, "values": {"band_gap_eV": 2.72, "gap_type": "direct", "valence_top_at": "Γ", "conduction_bottom_at": "Γ", "least_direct_gap_eV": 2.72, "band_gap_with_spin_orbit_eV": 2.67}, "measured": ["The measured band gap is 2.89 eV, the peak of the free exciton's emission, at 300 K, by photoluminescence, on an epitaxial film, taken here to be of the form with space group P4/nmm (Hiramatsu et al., Journal of Applied Physics, 2003).", "A measured gap includes the effects of vibrations and of spin–orbit coupling, which usually narrow it, and an optical one is lower again by the exciton's binding. Where the gap is indirect, a value that isn't said to be direct or indirect may be the lowest direct gap.", "Measured: band gap 2.8 eV (powder, diffuse reflectance absorption edge).", "Measured: band gap 2.8 eV (ZrCuSiAs type).", "Measured: band gap 2.82 eV."], "structure": {"origin_choice": 2, "cell": {"a": 4.057, "c": 8.819}, "sites": [["La", "2c", 0.25, 0.25, 0.3597], ["Cu", "2a", 0.75, 0.25, 0], ["O", "2b", 0.75, 0.25, 0.5], ["Se", "2c", 0.25, 0.25, 0.8331]], "relaxed_in": "r²SCAN", "starting_structure": "a measured one from the Crystallography Open Database"}, "ground_state": {"method": "r²SCAN", "program": "dft", "energy_above_hull_meV_per_atom": 0, "band_gap_eV": 1.84, "magnetic_order": "none"}, "notes_on_the_results": {"notes": ["The gap with spin–orbit coupling is HSE06's, less the 0.05 eV that the coupling takes from the gap in r²SCAN on this structure."]}, "run_times": {"this_property": ["HSE06 single point with band energies (8 atoms, 64 k-points, bands at 2 k-points): 28 s on 16 vCPUs (AMD EPYC).", "r²SCAN+SOC single point with band energies (8 atoms, 64 k-points, with a search for the band edges): 35 s on 16 vCPUs (AMD EPYC).", "Together these used 17 vCPU-minutes.", "Of these, the runs added for a study of the band edges with spin–orbit coupling used 9.3 vCPU-minutes."]}}